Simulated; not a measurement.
{"formula": "CaRuGe3", "space_group": "P6_3/mmc", "property": "relaxed structure and formation energy", "method": {"name": "r²SCAN", "program": "dft", "known_error": "On alloys and other crystals with few anions or none in our tests, it missed measured formation enthalpies by 0.05 eV per atom and volumes by 1.5% on average. Its competing phases and elements may have used any of our builds. Put on one zero, their energies agreed within 0.13 meV per atom in nine of ten, but about one magnetic run in fifty ended in another state."}, "notes": ["A learned potential took the relaxation's first steps, and DFT finished it. No distortion of lower symmetry was looked for, except any that an order of spins or orbitals brings, so the crystal may be unstable against one.", "The hull is built from a list of measured and predicted phases of these elements, in the same method. Most of those were relaxed by a learned potential and then loosely by DFT, which in a few left the potential's cell as it was.", "In our tests the cohesive energies of 22 transition metals missed by 0.4 eV per atom on average, and a compound carries its elements' errors in proportion.", "The states at the Fermi level are averaged over about 0.1 eV.", "The formation energy is relative to fcc Ca, hcp Ru and diamond Ge.", "Our list of phases has no other structure of this formula, so none was compared."], "values": {"formation_energy_eV_per_atom": -0.42, "energy_above_hull_meV_per_atom": 62, "cohesive_energy_eV_per_atom": 4.42, "band_gap_eV": 0.0, "states_at_fermi_level_per_eV_per_atom": 0.19, "unenhanced_sommerfeld_coefficient_mJ_per_K2_per_mol_of_atoms": 0.44, "density_g_per_cm3": 6.43, "volume_Å3_per_atom": 18.55, "magnetic_order": "none", "dimensions_of_bonding": 3, "is_polar": false, "nearest_neighbours_Å": {"Ru–Ge": 2.5, "Ca–Ge": 3.04}, "neighbours": {"Ca": "12 Ge (6 at 3.04 and 6 at 3.28 Å) [distorted anticuboctahedron]", "Ru": "6 Ge at 2.50 Å and 2 Ru at 2.93 Å", "Ge": "2 Ru at 2.50 Å, 2 Ge at 2.54 Å and 4 Ca (2 at 3.04 and 2 at 3.28 Å)"}, "shortest_distances_of_other_pairs_Å": {"Ca–Ru": 3.79}, "lowest_mixture_of_other_formulas": [{"formula": "Ru2Ge3", "space_group": "Pbcn", "share_of_atoms": 0.5, "formation_energy_eV_per_atom": -0.326, "structure_is_from": "the Materials Project"}, {"formula": "CaGe2", "space_group": "R-3m", "share_of_atoms": 0.3, "formation_energy_eV_per_atom": -0.56, "structure_is_from": "the Materials Project"}, {"formula": "CaGe", "space_group": "Cmcm", "share_of_atoms": 0.2, "formation_energy_eV_per_atom": -0.757, "structure_is_from": "the Materials Project"}], "energy_above_that_mixture_meV_per_atom": 62}, "structure": {"cell": {"a": 6.046, "c": 5.86}, "sites": [["Ca", "2c", "1/3", "2/3", 0.25], ["Ru", "2a", 0, 0, 0], ["Ge", "6h", 0.8066, 0.6132, 0.25]], "relaxed_in": "r²SCAN", "before_relaxation": {"source": "a calculated one from the Alexandria database", "space_group": "P6_3/mmc", "cell": {"a": 6.112, "c": 5.881}, "sites": [["Ca", "2c", "1/3", "2/3", 0.25], ["Ru", "2a", 0, 0, 0], ["Ge", "6h", 0.8069, 0.6138, 0.25]]}}, "notes_on_the_results": {"notes": ["No moments survive from a start with parallel spins.", "It has no gap, as the valence and conduction bands overlap, by at least 0.43 eV."]}, "run_times": {"relaxation_and_ground_state": ["The learned potential PET-MAD, first guess at the structure, which DFT may not use (10 atoms): 6 s on 4 vCPUs (AMD EPYC).", "r²SCAN single point, 4 runs (10 atoms): from 4 s (6×6×6 k-mesh, light settings) to 7 s (6×6×6 k-mesh, spin-polarised, light settings) on 4 vCPUs (AMD EPYC), summing to 24 s.", "r²SCAN relaxation (10 atoms, 252 k-points, 6 steps): 9 s on 4 vCPUs (AMD EPYC).", "r²SCAN single point with band energies, 2 runs (10 atoms, 7×7×7 k-mesh): 6 s (bands at 120 k-points) and 20 s (bands at 352 k-points) on 16 vCPUs.", "r²SCAN single point with band energies, 2 runs (10 atoms, 7×7×7 k-mesh): 6 s (bands at 18 k-points) and 9 s (bands at 21 k-points) on 4 vCPUs (AMD EPYC).", "Together these used 11 vCPU-minutes."]}}